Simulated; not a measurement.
{"reaction": "[WOF₂(OH)(H₂O)₂] + H⁺ + e⁻ ⇌ [WF₂(OH)₂(H₂O)₂]", "what": "Reduction of W(V) with 2 × fluoride, at a net charge of 0, to W(IV), with a proton for each electron", "ligand": {"name": "fluoride", "as_a_neutral_molecule": "HF", "SMILES_without_its_movable_protons,_and_with_its_donors_numbered": "[F-:1]"}, "about": "An equilibrium in water at 25 °C and infinite dilution, of the sort that decides what wet etches, cleans and polishes dissolve and keep in solution. A complex here has one central atom, and is given in its lowest form found, with whatever number of bound waters that has. Ions and ligands are crossed to fill series, so many of these species would really precipitate, polymerise or react further, or form too slowly to be seen, and none of that is considered.", "series": ["Reduction of M(V) with 2 × fluoride, at a net charge of 0, to M(IV), with a proton for each electron", "Reduction of W(V) with 2 × L, at a net charge of 0, to W(IV), with a proton for each electron", "Reduction of W(V) with n × fluoride, at a net charge of 0, to W(IV), with a proton for each electron", "Reduction of W(V) with 2 × fluoride, at a net charge of q, to W(IV), with a proton for each electron"], "method": {"solvent": "There are two models of the water, both inside a continuum. The fuller one gives each solute 12 explicit outer waters, beyond any that are bound to its centre. The other has no outer waters. The continuum has no hydrogen bonds, and hydrates small or highly charged ions too weakly, so without outer waters a reaction that neutralises charge is often too favourable by many powers of ten.", "structures": "The learned potential OrbMol-v2, with a cheap continuum and corrections from DFT, searched the number of bound waters, the donors, the protons' places, the shape and the conformation. The lowest forms were then relaxed in B3LYP-D4 by PySCF, in C-PCM water with SMD's radii, with def2-SVP on H to F, def2-TZVP on heavier atoms (less the main groups' f functions), and diffuse functions on N, chalcogens and halogens. They were ranked by their free energy in ωB97M-V, the main method, less 8 kJ/mol for each bound water, which is our estimate of its gain from outer waters. The lowest was given outer waters, as were any close second and any likely form with one or two more bound waters, which may last only among outer ones. The lowest of those was then taken, by that method and the potential's vibrations, or by DFT's own where those were in doubt. It's used in every method. The model with no outer waters uses the form from which that cluster was begun, which needn't be its own lowest. Except under its clusters, a species is described below as it is with no outer waters.", "outer_waters": "The learned potential searched about 250 arrangements of the outer waters on that form, and B3LYP-D4 relaxed the whole of the likeliest cluster in which the solute keeps its protons and ligands. Its vibrations are from one-sided differences of DFT's forces, less the potential's estimate of their anharmonic error. A solute X has the chemical potential of X(H₂O)₁₂, less that of (H₂O)₁₂ at a twelfth of the liquid's concentration. One minimum so stands for the liquid's many arrangements. Bound waters may come off as it relaxes, which leaves more than 12 outer ones, and those further ones are subtracted at water's own chemical potential. The solute's conformation isn't searched again among the waters, so it may keep an inner hydrogen bond that they would really open. A free ligand, or an ion with only water's ligands, usually has the mean of two or three independent searches. Any CCSD(T) value with outer waters is ωB97M-V's, plus what CCSD(T) changes in the reaction without them, in which each proton is for this counted as H₃O⁺ less H₂O. There is none if a species has another form among the waters.", "free_energies": "All methods share the terms for nuclear motion: a rigid rotor with B3LYP-D4's unscaled harmonic vibrations, from differences of its forces, with Grimme's free-rotor entropy for modes under about 100 cm⁻¹. Small imaginary wavenumbers, which waters' nearly free turns often give, count as real. The terms include the spin's multiplicity and the symmetry number, which for a complex and its clusters is that of its donors on the nearest ideal polyhedron, halved if it's chiral and its ligand isn't. A linear complex has the whole molecule's, if that is larger. Other forms, conformers and orbital degeneracy aren't counted. Solutes are at 1 mol/L, and water is the pure liquid.", "stand_ins": "So it searched again, with a closed-shell element standing in for the centre, for the outer waters of [WOF₂(OH)(H₂O)₂], and for the outer waters of [WF₂(OH)₂(H₂O)₂]. DFT relaxed both results with the real element, and the second was taken if it was clearly lower or a new form.", "energies": "Final energies are single points by PySCF, in the def2-TZVPD basis with density fitting, in SMD's continuum of water at 25 °C, with SMD18's radii for Br and I and at least 2 Å for each metal. Elements past Kr have def2's scalar-relativistic core potentials, and there is no other relativity, no spin–orbit coupling and no counterpoise correction. The second continuum is C-PCM, with 1.2 times the van der Waals radii (1.32 Å for H, and at least 2.4 Å for metals) and no surface tensions. The values in a vacuum are on the same structures. There most ions with two or more negative charges don't bind their last electrons, which only the basis holds in. Open shells are unrestricted. Several fillings of the centre's open shell were tried where its levels lie close.", "water": "With outer waters, a water molecule's chemical potential is the step from (H₂O)₁₂ to (H₂O)₁₃, by the means of about 16 searches of each. Without them, it's that of one molecule in the continuum, at 55.34 mol/L.", "electrons": "The electron is at the standard hydrogen electrode, with H₂ gas at 1 bar calculated in the same method.", "properties": "Charges, spins and Wiberg's bond orders are of ωB97M-V's orbitals in SMD, in intrinsic atomic orbitals that are built on the free atoms' Hartree–Fock orbitals. The frontier levels are that calculation's too, where the lowest empty one is often a diffuse state, and the dipole is about the centre of mass.", "tests": "Of 464 species that were searched again with twice the starts, 13 came out over 14 kJ/mol lower with outer waters, which is 2.5 powers of ten in a constant, and 13 as much higher. The largest fall was 25 kJ/mol. Of 925 searches of outer waters on ions that had several, 1 ended over 25 kJ/mol above their middle one, or the lower of two. Such a stray is left out, but wouldn't be noticed in a complex with a ligand, which nearly always has only one. In 189 reactions with no outer waters, ωB97M-V/def2-QZVPPD was 2.9 kJ/mol from the main method on average (4.2% of their free energies' mean size). In 189 reactions with no outer waters, ωB97M-V by Psi4 was 0.9 kJ/mol from the main method on average (1.3% of their free energies' mean size).", "runs": "The runs below include those on rival forms, whose warnings needn't apply to the forms that are used."}, "results": [{"model": "with 12 outer waters", "equation": "[WOF₂(OH)(H₂O)₂] + H⁺ + e⁻ ⇌ [WF₂(OH)₂(H₂O)₂]", "known_error": "Against 76 potentials that were measured, or follow from measured constants, ωB97M-V's values with 12 outer waters were 0.20 V off on average (34% of their mean size), with a mean error of +0.12. The other methods' average misses were: PBE0-D3(BJ) 0.19, r²SCAN-D4 0.31, CCSD(T) 0.08 (on 12). Between like-charged cases that differ only in the ion or the ligand, the 104 changes were off by 35% of their measured mean size, and 96% of the 83 of 0.2 V or more had the right sign. Within one oxidation state, the 46 changes were off by 14% of their measured mean size, and 100% of the 35 of 0.2 V or more had the right sign. The check of ωB97M-V, whose marks were 0.3 V, 50% and 85%, was passed. For the 4 with this case's charges, the mean error was +0.08. Too few have this ion or this ligand to give an error for those.", "scatter": "Independent searches of one solute's outer waters scatter by about 6 kJ/mol, which here is a standard deviation of about 0.08 in the value.", "standard potential against the hydrogen electrode, in V": {"ωB97M-V": -0.77, "PBE0-D3(BJ)": -0.77, "r²SCAN-D4": -1.02}, "agreement": "The 3 methods agree in sign, and span 0.25, or 32% of ωB97M-V's value. They share the structures and the model of the water, whose errors aren't in that spread."}, {"model": "with no outer waters", "equation": "[WOF₂(OH)(H₂O)₂] + H⁺ + e⁻ ⇌ [WF₂(OH)₂(H₂O)₂]", "known_error": "Against 76 potentials that were measured, or follow from measured constants, ωB97M-V's values with no outer waters were 0.47 V off on average (83% of their mean size), with a mean error of +0.43. The other methods' average misses were: PBE0-D3(BJ) 0.36, r²SCAN-D4 0.27, LC-ωPBE-D3(BJ) 0.44, CCSD(T) 0.29 (on 12). Between like-charged cases that differ only in the ion or the ligand, the 104 changes were off by 29% of their measured mean size, and 99% of the 83 of 0.2 V or more had the right sign. Within one oxidation state, the 46 changes were off by 18% of their measured mean size, and 100% of the 35 of 0.2 V or more had the right sign. The check of ωB97M-V, whose marks were 0.3 V, 50% and 85%, was missed. For the 4 with this case's charges, the mean error was +0.25. Too few have this ion or this ligand to give an error for those.", "standard potential against the hydrogen electrode, in V": {"ωB97M-V": -0.72, "PBE0-D3(BJ)": -0.78, "r²SCAN-D4": -1.0, "LC-ωPBE-D3(BJ)": -0.66}, "agreement": "The 4 methods agree in sign, and span 0.34, or 47% of ωB97M-V's value. They share the structures and the model of the water, whose errors aren't in that spread.", "in_another_continuum": {"ωB97M-V in C-PCM": -0.7}}], "change_per_unit_of_pH_V": -0.059, "free_energy's_parts_kJ_per_mol, with H₂ as the reductant": {"ωB97M-V energy in a vacuum": 53.4, "ωB97M-V SMD solvation": -8.7, "B3LYP-D4 nuclear motion, with spin and symmetry": 25.0, "total with no outer waters": 69.7, "ωB97M-V change to the model with outer waters": 4.3, "total with 12 outer waters": 74.0}, "species": [{"species": "[WOF₂(OH)(H₂O)₂]", "spin": "doublet", "spins_tried": ["doublet"], "ωB97M-V_⟨S²⟩": 0.754, "coordination_number": 6, "shape": "distorted octahedral", "opposite_each_other": ["F and H₂O", "F and OH", "H₂O and O"], "bonds_to_the_centre": [{"donor": "F", "B3LYP-D4_lengths_Å": [1.943, 1.978], "ωB97M-V_bond_orders": [0.61, 0.54]}, {"donor": "O", "B3LYP-D4_lengths_Å": [1.715], "ωB97M-V_bond_orders": [1.82]}, {"donor": "OH", "B3LYP-D4_lengths_Å": [1.958], "ωB97M-V_bond_orders": [0.74]}, {"donor": "H₂O", "B3LYP-D4_lengths_Å": [2.14, 2.349], "ωB97M-V_bond_orders": [0.37, 0.2]}], "ωB97M-V_charges_e": {"W": 1.99, "F, on average": -0.6, "H₂O, on average": 0.18, "OH": -0.48, "O": -0.67}, "ωB97M-V_spin_on_the_centre": 0.94, "most_positive_proton": {"on": "O", "ωB97M-V_charge_e": 0.454, "B3LYP-D4_bond_length_Å": 0.974}, "ωB97M-V_levels_eV": {"highest filled": -7.973, "lowest empty": 0.634}, "ωB97M-V_dipole_D": 15.98, "ωB97M-V_SMD_solvation_energy_kJ_per_mol": -199.3, "B3LYP-D4_zero_point_energy_kJ_per_mol": 183.9, "symmetry_number": 0.5, "searched": {"relaxations by the learned potential": 132, "constitutions ranked by DFT": 7, "forms that DFT began to relax": 7}, "other_forms": [{"form": "[WOF₂(OH)(H₂O)]", "spin": "doublet", "shape": "trigonal bipyramidal", "donors": {"F": 2, "H₂O": 1, "OH": 1, "O": 1}, "free_energy_above_it_with_no_outer_waters_kJ_per_mol": {"ωB97M-V": 7.6, "PBE0-D3(BJ)": 1.8, "r²SCAN-D4": 7.4, "LC-ωPBE-D3(BJ)": 4.8}}], "B3LYP-D4_harmonic_wavenumbers_cm⁻¹": "100 133 149 159 176 185 195 219 236 258 266 269 343 346 368 436 513 552 580 604 716 968 971 1573 1612 3707 3748 3766 3778 3826", "B3LYP-D4_atoms_Å": "W 0.000 0.000 0.000; F 0.646 0.568 1.743; F -1.839 0.111 0.720; O -0.868 -0.047 -1.956; O 1.641 0.754 -0.757; O -0.624 2.256 -0.194; O 0.297 -1.688 0.071; H -0.418 0.398 -2.697; H -1.824 0.102 -2.065; H 1.697 0.845 -1.722; H -1.569 2.463 -0.282; H -0.163 2.792 -0.860", "its_clusters_with_outer_waters": [{"hydrogen_bonds_given_to_the_outer_waters": 5, "hydrogen_bonds_taken_from_them": 4, "ωB97M-V_charge_on_them_e": 0.25, "B3LYP-D4_bonds_to_the_centre_Å": {"F": [1.95, 1.984], "O": [1.734], "OH": [1.96], "H₂O": [2.102, 2.286]}, "ωB97M-V_chemical_potential_less_that_with_no_outer_waters_kJ_per_mol": -16.1}], "the_first_cluster's_B3LYP-D4_atoms_Å": "W 0.000 0.000 0.000; F 0.556 0.285 1.848; F -1.855 0.266 0.651; O -0.641 0.235 -1.988; O 1.835 0.471 -0.501; O -0.320 2.263 -0.074; O -0.019 -1.730 -0.115; H -0.164 0.836 -2.638; H -1.628 0.283 -2.150; H 2.114 0.348 -1.441; H -1.261 2.479 -0.328; H 0.250 2.773 -0.710; O -2.864 -2.307 -1.005; H -1.929 -2.248 -0.733; H -2.894 -3.049 -1.628; O 5.533 0.995 2.030; H 4.748 1.427 1.612; H 6.058 0.669 1.284; O 0.676 1.782 -3.644; H 0.889 2.574 -3.086; H 0.208 2.110 -4.427; O -2.859 2.688 -0.870; H -3.091 1.837 -1.299; H -2.942 3.354 -1.570; O 2.583 -0.180 -3.093; H 2.088 -1.028 -3.020; H 1.956 0.452 -3.501; O 3.315 2.192 0.948; H 3.509 2.940 0.341; H 2.798 1.543 0.401; O 1.230 -2.580 -2.583; H 0.518 -2.781 -3.210; H 0.770 -2.360 -1.748; O -3.270 0.159 -2.138; H -3.683 0.083 -3.012; H -3.267 -0.754 -1.753; O 1.142 3.528 2.077; H 0.456 3.187 1.470; H 1.942 3.019 1.802; O 1.118 3.729 -1.836; H 0.652 4.562 -2.006; H 2.013 3.990 -1.496; O 3.442 4.462 -0.663; H 4.173 4.904 -1.121; H 3.065 5.121 -0.023; O 2.142 5.923 1.214; H 1.442 6.483 0.846; H 1.680 5.114 1.554"}, {"species": "[WF₂(OH)₂(H₂O)₂]", "spin": "triplet", "spins_tried": ["triplet", "singlet"], "ωB97M-V_⟨S²⟩": 2.006, "coordination_number": 6, "shape": "distorted octahedral", "opposite_each_other": ["F and H₂O", "F and OH", "H₂O and OH"], "bonds_to_the_centre": [{"donor": "F", "B3LYP-D4_lengths_Å": [1.981, 2.002], "ωB97M-V_bond_orders": [0.56, 0.55]}, {"donor": "OH", "B3LYP-D4_lengths_Å": [1.931, 1.952], "ωB97M-V_bond_orders": [0.87, 0.8]}, {"donor": "H₂O", "B3LYP-D4_lengths_Å": [2.194, 2.275], "ωB97M-V_bond_orders": [0.33, 0.27]}], "ωB97M-V_charges_e": {"W": 1.81, "F, on average": -0.64, "H₂O, on average": 0.18, "OH, on average": -0.45}, "ωB97M-V_spin_on_the_centre": 1.84, "most_positive_proton": {"on": "O", "ωB97M-V_charge_e": 0.445, "B3LYP-D4_bond_length_Å": 0.973}, "ωB97M-V_levels_eV": {"highest filled": -7.375, "lowest empty": 0.611}, "ωB97M-V_dipole_D": 16.77, "ωB97M-V_SMD_solvation_energy_kJ_per_mol": -208.0, "B3LYP-D4_zero_point_energy_kJ_per_mol": 210.6, "symmetry_number": 0.5, "searched": {"relaxations by the learned potential": 264, "constitutions ranked by DFT": 21, "forms that DFT began to relax": 14}, "other_forms": [{"form": "[WF₂(OH)₂(H₂O)]", "spin": "triplet", "shape": "trigonal bipyramidal", "donors": {"F": 2, "H₂O": 1, "OH": 2}, "free_energy_above_it_with_no_outer_waters_kJ_per_mol": {"ωB97M-V": 18.4, "PBE0-D3(BJ)": 11.5, "r²SCAN-D4": 17.0, "LC-ωPBE-D3(BJ)": 16.0}}, {"form": "[WOF₂(H₂O)₃]", "spin": "singlet", "shape": "octahedral", "donors": {"F": 2, "O": 1, "H₂O": 3}, "free_energy_above_it_with_no_outer_waters_kJ_per_mol": {"ωB97M-V": 49.3, "PBE0-D3(BJ)": 63.1, "r²SCAN-D4": 68.9, "LC-ωPBE-D3(BJ)": 72.9}}], "B3LYP-D4_harmonic_wavenumbers_cm⁻¹": "78 88 102 133 142 159 168 188 193 226 227 316 372 395 441 447 478 502 512 584 632 647 706 821 931 1571 1617 3716 3736 3738 3744 3785 3813", "B3LYP-D4_atoms_Å": "W 0.000 0.000 0.000; F -1.775 -0.459 -0.751; F -0.314 -1.137 1.618; O 0.326 1.207 -1.803; O 1.310 1.074 0.970; O 1.048 -1.431 -0.764; O -1.410 1.538 0.905; H 0.922 1.972 -1.719; H -0.465 1.533 -2.269; H 1.772 1.773 0.480; H 1.408 -1.271 -1.653; H -2.202 1.746 0.380; H -1.004 2.391 1.133", "its_clusters_with_outer_waters": [{"hydrogen_bonds_given_to_the_outer_waters": 6, "hydrogen_bonds_taken_from_them": 5, "ωB97M-V_charge_on_them_e": 0.14, "B3LYP-D4_bonds_to_the_centre_Å": {"F": [2.01, 2.015], "OH": [1.934, 1.982], "H₂O": [2.16, 2.186]}, "ωB97M-V_chemical_potential_less_that_with_no_outer_waters_kJ_per_mol": -11.8}], "the_first_cluster's_B3LYP-D4_atoms_Å": "W 0.000 0.000 0.000; F -1.398 -1.222 -0.782; F -0.081 -1.023 1.728; O 0.040 1.176 -1.843; O 1.082 1.404 0.887; O 1.444 -1.138 -0.601; O -1.789 1.084 0.541; H 0.701 1.928 -1.771; H -0.847 1.604 -1.993; H 1.365 2.138 0.304; H 1.882 -0.942 -1.464; H -1.976 1.497 1.442; H -2.226 1.592 -0.179; O 3.569 -1.829 0.971; H 2.746 -1.696 0.440; H 3.666 -0.962 1.426; O -2.173 2.067 2.929; H -2.575 2.949 2.928; H -1.226 2.205 3.201; O 0.477 2.198 3.416; H 0.850 3.079 3.563; H 0.754 1.945 2.497; O 3.086 -0.593 -2.754; H 2.990 -1.058 -3.599; H 3.876 -0.998 -2.298; O 5.170 -1.448 -1.261; H 5.570 -0.560 -1.110; H 4.669 -1.636 -0.430; O 3.533 0.755 2.029; H 4.178 1.315 1.571; H 2.663 0.991 1.626; O -2.518 1.948 -1.950; H -2.911 2.697 -2.423; H -2.776 1.123 -2.440; O 1.830 3.043 -1.332; H 2.654 2.760 -1.810; H 1.651 3.955 -1.608; O 3.961 1.971 -2.588; H 3.614 1.061 -2.783; H 4.207 2.351 -3.446; O -2.726 -0.523 -3.048; H -1.939 -0.479 -3.635; H -2.347 -0.878 -2.214; O 6.081 1.183 -0.982; H 5.922 1.516 -0.086; H 5.353 1.563 -1.528; O -0.154 -0.334 -4.228; H -0.027 0.255 -4.986; H 0.084 0.208 -3.447"}], "run_times": ["a search by a learned potential (OrbMol-v2, with a cheap continuum), with single points and forces by B3LYP-D4 in C-PCM water in PySCF, 3 runs (12 to 16 atoms): 210 to 241 s each on 8 vCPUs (AMD EPYC).", "relaxation of the likeliest forms by B3LYP-D4 in C-PCM water, in PySCF, 3 runs (12 to 16 atoms): 282 to 463 s each on 8 vCPUs (AMD EPYC).", "a search by a learned potential (OrbMol-v2, with a cheap continuum), with single points by B3LYP-D4 in C-PCM water in PySCF (3 atoms): 18 s on 8 vCPUs (AMD EPYC).", "relaxation of the likeliest forms by B3LYP-D4 in C-PCM water, in PySCF (3 atoms): 17 s on 4 vCPUs (AMD EPYC).", "vibrations by B3LYP-D4 in C-PCM water, in PySCF, 4 runs (2 to 10 atoms): 5 to 327 s each on 4 vCPUs (AMD EPYC, Intel Xeon).", "def2-TZVPD single points in PySCF, in four functionals in SMD water, and in ωB97M-V also in C-PCM and a vacuum, 10 runs (2 to 13 atoms): 5 to 326 s each on 4 vCPUs (AMD EPYC, Intel Xeon).", "vibrations by B3LYP-D4 in C-PCM water, in PySCF, 3 runs (12 to 13 atoms): 160 to 194 s each on 16 vCPUs (AMD EPYC).", "a search of outer waters by a learned potential (OrbMol-v2, with a cheap continuum), 2 runs (48 to 49 atoms): 482 to 792 s each on 32 vCPUs (AMD EPYC, Intel Xeon).", "relaxation with outer waters by B3LYP-D4 in C-PCM water, in PySCF, 4 runs (48 to 49 atoms): 849 to 1,388 s each on 16 vCPUs (AMD EPYC, Intel Xeon).", "a search of outer waters by a learned potential (OrbMol-v2, with a cheap continuum), with a closed-shell stand-in for the centre, 2 runs (48 to 49 atoms): 905 to 1,204 s each on 32 vCPUs (AMD EPYC, Intel Xeon).", "vibrations with outer waters by B3LYP-D4 in C-PCM water, in PySCF, 5 runs (48 to 49 atoms): 1,223 to 1,966 s each on 32 vCPUs (AMD EPYC, Intel Xeon).", "def2-TZVPD single points in PySCF, in three functionals in SMD water, 2 runs (48 to 49 atoms): 1,215 to 1,471 s each on 16 vCPUs (AMD EPYC).", "relaxation by B3LYP-D4 in C-PCM water, in PySCF (2 atoms): 17 s on 4 vCPUs (AMD EPYC)."]}